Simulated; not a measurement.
{"material": "amorphous Ti₅₀Ta₂₆Zr₂₄ oxide", "nominal_atomic_percent": {"O": 68.05, "Ta": 8.31, "Ti": 15.97, "Zr": 7.67}, "how_its_cells_were_made": "The learned potential PET-MAD-S 1.6 cooled 6 melts of about 100 atoms (starting temperature 3600 to 4200 K) at 78 to 93 K/ps, with its pressure corrected to DFT's, to 45% of their starting temperature, and then to 300 K in a few ps. VASP, in r²SCAN+rVV10 without spin, then relaxed each glass's atoms and volume at 0 K. Springs kept the hot anions from pairing. So fast a quench leaves more disorder than a real glass has, and the composition may really crystallise or unmix.", "cells": 6, "density": {"method": "The volume that VASP's r²SCAN+rVV10 gave after the learned potential's quench.", "known_error": "It was 4% from the measured density (root mean square) in 45 oxide glasses and dense films.", "g_per_cm3": 5.56}, "thermal_conductivity": {"method": "Calculated by the harmonic theory of Allen and Feldman, in r²SCAN+rVV10 without spin, by our plane-wave PAW DFT code. That relaxed each cell's atoms again at its volume, to 0.003 eV/Å, and found its force constants by perturbation theory, at 500 eV and Γ. They were interpolated to 4×4×4 wavevectors, with the long-ranged forces of the Born charges. A mode's diffusivity sums its couplings to the others by the heat flux, and we gave that sum's delta function a Gaussian's standard deviation of 1.1 to 1.3 meV, which is four spacings of the lower half of the modes. The modes have Bose–Einstein statistics, and the structure is frozen at every temperature. Anharmonicity, the long free paths of sound waves, any electrons' heat and a film's interfaces are left out.", "known_error": "It usually reads low, and it failed its check on films. For about 55 bulk oxide glasses at room temperature, it gave a median 0.8 of the measured value, and 0.65 to 1.1 for eight in ten. About a quarter of those were measured as diffusivities, which we multiplied by our own heat capacities. For 19 oxide and nitride films the median was 0.8 too, but that range was 0.5 to 1.6, and it predicted the changes between one laboratory's films no better than assuming none. In–Zn and In–Ga–Zn oxides read 0.45 to 0.75, and no oxide of Hf or Zr could be checked. Other temperatures are nearly unchecked, and the cold values can be much lower still, as Si₃N₄'s was at 100 K.", "numerical_tests": "In tests on three to fourteen oxide cells each, other k-points, a higher cutoff or HSE06 moved the value at 300 K by under 2%. Twice the atoms moved Al₂O₃'s by 2%, and SiO₂'s by −1 ± 8%. VASP's force constants, with our own sum, agreed within 3% in two cells.", "at_300_k_w_per_m_k": 0.945, "its_standard_error_over_the_cells": 0.02, "by_cell_at_300_k_w_per_m_k": {"1": 0.902, "2": 0.929, "3": 1.05, "4": 0.936, "5": 0.932, "6": 0.919}, "thermal_diffusivity_at_300_k_mm2_per_s": 0.377, "by_temperature_w_per_m_k": {"100 K": 0.423, "150 K": 0.617, "200 K": 0.762, "250 K": 0.868, "300 K": 0.945, "400 K": 1.04, "500 K": 1.1, "600 K": 1.13}}, "minimum_thermal_conductivity": {"method": "Cahill and Pohl's formula, for comparison, with the speeds of sound from Voigt's averages of VASP's r²SCAN+rVV10 elastic constants. For those a learned potential proposed how the ions follow a strain.", "known_error": "For about 75 oxides and nitrides, the value at 300 K was a median 1.0 times the measured one, and 0.7 to 1.6 for eight in ten. Such cells' Young's moduli average about a fifth under the measured ones, so the speeds are probably a tenth low.", "longitudinal_and_transverse_speeds_km_per_s": [5.54, 2.88], "at_300_k_w_per_m_k": 1.0, "at_high_temperature_w_per_m_k": 1.2}, "thermodynamics": {"method": "Our harmonic sums over the same r²SCAN+rVV10 modes of our DFT code, at constant volume.", "known_error": "They weren't checked against measurements. They leave out anharmonicity, expansion, the glass transition and the configurational entropy.", "heat_capacity_j_per_g_k": {"100 K": 0.171, "150 K": 0.27, "200 K": 0.348, "250 K": 0.408, "300 K": 0.451, "400 K": 0.508, "500 K": 0.541, "600 K": 0.562}, "vibrational_entropy_at_300_k_j_per_k_and_mole_of_atoms": 18.1, "zero_point_energy_mev_per_atom": 72.9}, "vibrations": {"method": "Our sums over the same harmonic r²SCAN+rVV10 modes and Allen–Feldman diffusivities of our DFT code, with the cells pooled. A participation ratio is 1 where all atoms share a mode's energy equally.", "known_error": "They weren't checked against measurements. In four cells of various glasses, VASP's wavenumbers agreed within about 5 cm⁻¹ (root mean square). So small a cell describes the lowest band poorly, and overstates a localised mode's participation ratio.", "columns": ["per cent of the modes", "their mean diffusivity in mm²/s", "per cent of the conductivity at 300 K", "their mean participation ratio at Γ", "per cent of the infrared intensity at Γ, by the Born charges of every cell"], "by_wavenumber_per_cm": {"0 to 50": [1.2, 1.01, 4.4, 0.21, 0.1], "50 to 100": [5.6, 0.527, 10.6, 0.22, 0.6], "100 to 150": [7.7, 0.435, 11.7, 0.32, 1.7], "150 to 200": [8.7, 0.41, 12.1, 0.39, 3.0], "200 to 250": [8.6, 0.392, 11.1, 0.44, 5.4], "250 to 300": [8.6, 0.373, 10.1, 0.44, 9.6], "300 to 350": [7.8, 0.345, 8.0, 0.44, 9.5], "350 to 400": [7.5, 0.324, 6.8, 0.42, 10.8], "400 to 450": [7.0, 0.312, 5.7, 0.39, 9.7], "450 to 500": [6.8, 0.3, 4.9, 0.38, 10.5], "500 to 550": [6.2, 0.283, 3.9, 0.34, 9.8], "550 to 600": [4.9, 0.29, 2.9, 0.3, 7.9], "600 to 650": [4.7, 0.283, 2.4, 0.28, 6.8], "650 to 700": [3.6, 0.27, 1.6, 0.25, 4.5], "700 to 750": [2.5, 0.301, 1.1, 0.27, 2.4], "750 to 800": [2.4, 0.37, 1.1, 0.29, 2.5], "800 to 850": [2.5, 0.307, 0.9, 0.21, 2.4], "850 to 900": [1.8, 0.29, 0.5, 0.14, 1.6], "900 to 950": [1.2, 0.241, 0.3, 0.1, 1.0], "950 to 1000": [0.4, 0.096, 0.0, 0.07, 0.2]}}, "dielectric_response": {"method": "Perturbation theory in r²SCAN+rVV10 by our DFT code, on a shifted 2×2×2 mesh, with the ions' part from the harmonic modes at Γ. One soft mode can dominate that part in a cell, so these are medians over every cell.", "known_error": "These weren't themselves checked against measurements. In 356 oxide cells both constants were a median 2% above those of a method in VASP, whose static constant erred by about 25% against measured oxides. That one was 1.6 to 1.8 times too high for five of nine films with much La or Zr, and only 0.4 to 0.6 of the four highest measured constants, those of Nb₂O₅, SrTa₂O₆, LaLuO₃ and a bismuth borate.", "electronic_dielectric_constant": 5.03, "static_dielectric_constant": 24.0, "mean_born_charges_e": {"O": -2.58, "Ta": 6.15, "Ti": 5.09, "Zr": 5.49}}, "run_times": ["r²SCAN+rVV10 relaxation, perturbation theory with a field and Allen–Feldman sums in our DFT code, 6 runs (97 to 104 atoms): 533 to 658 s each on 16 vCPUs (AMD EPYC)."]}